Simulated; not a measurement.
{"formula": "V2WOs", "space_group": "Fm-3m", "property": "relaxed structure and formation energy", "method": {"name": "r²SCAN", "program": "dft", "known_error": "On alloys and other crystals with few anions or none in our tests, it missed measured formation enthalpies by 0.05 eV per atom and volumes by 1.5% on average. Its competing phases and elements may have used any of our builds. Put on one zero, their energies agreed within 0.13 meV per atom in nine of ten, but about one magnetic run in fifty ended in another state."}, "notes": ["A learned potential took the relaxation's first steps, and DFT finished it. No distortion of lower symmetry was looked for, except any that an order of spins or orbitals brings, so the crystal may be unstable against one.", "The values with spin–orbit coupling rest on a further run, with no atom moved. All the others leave it out.", "The hull is built from a list of measured and predicted phases of these elements, in the same method. Most of those were relaxed by a learned potential and then loosely by DFT, which in a few left the potential's cell as it was.", "In our tests the cohesive energies of 22 transition metals missed by 0.4 eV per atom on average, and a compound carries its elements' errors in proportion.", "The states at the Fermi level are averaged over about 0.1 eV.", "The formation energy is relative to bcc V, bcc W and hcp Os.", "Our list of phases has no other structure of this formula, so none was compared.", "The relaxed crystal is itself among the listed phases, one from the Materials Project."], "structure": {"cell": {"a": 6.062}, "sites": [["V", "8c", 0.25, 0.25, 0.25], ["W", "4a", 0, 0, 0], ["Os", "4b", 0.5, 0.5, 0.5]], "relaxed_in": "r²SCAN", "before_relaxation": {"source": "a calculated one from the Materials Project", "space_group": "Fm-3m", "cell": {"a": 6.073}, "sites": [["V", "8c", 0.25, 0.25, 0.25], ["W", "4a", 0, 0, 0], ["Os", "4b", 0.5, 0.5, 0.5]]}}, "values": {"formation_energy_eV_per_atom": -0.304, "energy_above_hull_meV_per_atom": 20, "cohesive_energy_eV_per_atom": 6.66, "band_gap_eV": 0.0, "states_at_fermi_level_per_eV_per_atom": 0.46, "unenhanced_sommerfeld_coefficient_mJ_per_K2_per_mol_of_atoms": 1.07, "density_g_per_cm3": 14.19, "volume_Å3_per_atom": 13.92, "magnetic_order": "none", "formation_energy_with_spin_orbit_eV_per_atom": -0.304, "band_gap_with_spin_orbit_eV": 0.0, "states_at_fermi_level_with_spin_orbit_per_eV_per_atom": 0.36, "dimensions_of_bonding": 3, "is_polar": false, "nearest_neighbours_Å": {"V–Os": 2.62, "V–W": 2.62}, "neighbours": {"V": "4 Os at 2.62 Å, 4 W at 2.62 Å and 6 V at 3.03 Å", "W": "8 V at 2.62 Å and 6 Os at 3.03 Å", "Os": "8 V at 2.62 Å and 6 W at 3.03 Å"}, "lowest_mixture_of_other_formulas": [{"formula": "V2Os", "space_group": "P-3m1", "share_of_atoms": 0.75, "formation_energy_eV_per_atom": -0.433, "structure_is_from": "OQMD"}, {"formula": "W", "share_of_atoms": 0.25}], "energy_above_that_mixture_meV_per_atom": 20}, "notes_on_the_results": {"notes": ["No lower state came from starting with parallel or opposed spins."]}, "run_times": {"relaxation_and_ground_state": ["r²SCAN single point, 8 runs: from 4 s (4 atoms, 8×8×8 k-mesh, light settings) to 9 s (8 atoms, 256 k-points, spin-polarised, light settings) on 4 vCPUs, summing to 53 s.", "r²SCAN single point (8 atoms, 256 k-points, spin-polarised, light settings): 6 s on 16 vCPUs (AMD EPYC).", "r²SCAN relaxation, 2 runs (4 atoms, 4 steps): 5 s (9×9×9 k-mesh) and 7 s (16×16×16 k-mesh) on 4 vCPUs.", "r²SCAN single point with band energies (4 atoms, 9×9×9 k-mesh, bands at 132 k-points): 4 s on 4 vCPUs (AMD EPYC 9R45).", "r²SCAN single point with density of states (4 atoms, 14×14×14 k-mesh): 11 s on 4 vCPUs (Intel Xeon).", "r²SCAN+SOC single point with density of states (4 atoms, 14×14×14 k-mesh): 13 s on 4 vCPUs (AMD EPYC 9R45).", "Together these used 7.8 vCPU-minutes."]}}